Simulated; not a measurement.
{"formula": "Ca2La2CuTi3O12", "space_group": "P4/mmm", "property": "electric field gradients and quadrupole couplings", "method": {"name": "r²SCAN+U (U = 3 eV on Cu and 1.4 eV on Ti)", "program": "dft", "known_error": "In our tests on 74 crystals, none a known magnet or with a U, 83 quadrupole couplings lay typically 10% from the measured ones, but small ones can be far off, and in four salts with nearly degenerate d orbitals Fe's Mössbauer splittings were mostly 1.6 to 3 times too large."}, "notes": ["The gradients are for atoms at rest. Vzz is the tensor's principal value of largest size. A coupling is the size of eQVzz/h, for the isotope's tabulated quadrupole moment Q (Stone, IAEA, INDC(NDS)-0833, 2021). A site's number counts its element's sites in the structure's order.", "The gradients are those of the magnetic state, whose order, uneven filling of the orbitals or slight distortion can give a site a gradient or an asymmetry that the structure's symmetry forbids. Where it makes a site's atoms differ, the largest is given. An NQR line leaves out the hyperfine field of that order, which would split it.", "The remaining notes are on the crystal's structure and ground state.", "In our tests on ten oxides and oxychlorides of divalent Cu, the gap in r²SCAN with a U missed measured ones by 0.4 eV on average, and was from 1.0 too narrow to 0.4 too wide.", "r²SCAN+U can choose the wrong magnetic order, or give one to a crystal that really has none."], "caution": "The crystal's structure or ground state is in some doubt; see the notes after the results.", "structure": {"cell": {"a": 3.827, "c": 16.891}, "sites": [["Ca", "2g", 0, 0, 0.0906], ["La", "2g", 0, 0, 0.3716], ["Cu", "1c", 0.5, 0.5, 0], ["Ti", "1d", 0.5, 0.5, 0.5], ["Ti", "2h", 0.5, 0.5, 0.2477], ["O", "2e", 0, 0.5, 0.5], ["O", "2f", 0, 0.5, 0], ["O", "2h", 0.5, 0.5, 0.1436], ["O", "2h", 0.5, 0.5, 0.3853], ["O", "4i", 0, 0.5, 0.2729]], "relaxed_in": "r²SCAN+U (U = 3 eV on Cu and 1.4 eV on Ti)", "starting_structure": "a calculated one from the Open Quantum Materials Database"}, "values": {"sites": {"Ca": {"Vzz_1e21_V_per_m2": 1.57, "asymmetry": 0.0, "isotope": "43Ca", "quadrupole_coupling_size_MHz": 1.55, "highest_NQR_line_MHz": 0.332}, "La": {"Vzz_1e21_V_per_m2": 2.26, "asymmetry": 0.0, "isotope": "139La", "quadrupole_coupling_size_MHz": 11.3, "highest_NQR_line_MHz": 2.42}, "Cu": {"Vzz_1e21_V_per_m2": -10.8, "asymmetry": 0.0, "Vzz_axis": "along c", "isotope": "63Cu", "quadrupole_coupling_size_MHz": 57.5, "highest_NQR_line_MHz": 28.7}, "Ti1": {"Vzz_1e21_V_per_m2": -0.112, "asymmetry": 0.0, "isotope": "49Ti", "quadrupole_coupling_size_MHz": 0.667, "highest_NQR_line_MHz": 0.143}, "Ti2": {"Vzz_1e21_V_per_m2": -0.28, "asymmetry": 0.0, "isotope": "49Ti", "quadrupole_coupling_size_MHz": 1.66, "highest_NQR_line_MHz": 0.356}, "O1": {"Vzz_1e21_V_per_m2": -0.33, "asymmetry": 0.46, "isotope": "17O", "quadrupole_coupling_size_MHz": 0.206, "highest_NQR_line_MHz": 0.06}, "O2": {"Vzz_1e21_V_per_m2": 7.58, "asymmetry": 0.2, "isotope": "17O", "quadrupole_coupling_size_MHz": 4.69, "highest_NQR_line_MHz": 1.4}, "O3": {"Vzz_1e21_V_per_m2": -1.73, "asymmetry": 0.0, "isotope": "17O", "quadrupole_coupling_size_MHz": 1.07, "highest_NQR_line_MHz": 0.321}, "O4": {"Vzz_1e21_V_per_m2": -0.24, "asymmetry": 0.0, "isotope": "17O", "quadrupole_coupling_size_MHz": 0.147, "highest_NQR_line_MHz": 0.044}, "O5": {"Vzz_1e21_V_per_m2": 2.01, "asymmetry": 0.17, "isotope": "17O", "quadrupole_coupling_size_MHz": 1.24, "highest_NQR_line_MHz": 0.371}}}, "ground_state": {"method": "r²SCAN+U", "program": "dft", "energy_above_hull_meV_per_atom": 62, "magnetic_order": "antiferromagnetic"}, "notes_on_the_results": {"notes": ["By Löwdin's projections, Cu's d orbitals hold 9.31 electrons, and dxy + dx²−y² − (dxz + dyz)/2 − dz² is −0.58, with z along the axis of Vzz. These counts move charge from anions to cations, so they compare only between sites with like neighbours, and to about 0.03 electron. A positive imbalance makes Vzz more positive, but uneven p orbitals, which aren't counted, often outweigh it.", "The remaining notes are on the crystal's structure and ground state.", "The electrons with a U may settle in several states, and this is the lowest that a search found in this cell."]}, "run_times": {"this_property": ["r²SCAN+U single point with electric field gradients (40 atoms, 100 k-points, spin-polarised): 64 s on 16 vCPUs (Intel Xeon).", "r²SCAN+U single point (40 atoms, 100 k-points, spin-polarised): 60 s on 16 vCPUs (Intel Xeon).", "Together these used 33 vCPU-minutes."]}}